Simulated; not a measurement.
{"formula": "Zn7Al", "space_group": "I4/mmm", "property": "Bader charges", "method": {"name": "r²SCAN, with Bader's analysis of the density", "program": "our DFT code", "known_error": "In our tests on over 100 crystals, our DFT code's and VASP's mean charges of an element differed by 0.01 e in the median, and by about 0.3 e at most, in perchlorates, where our DFT code's match a calculation with all the electrons."}, "notes": ["Sites are numbered by element in the order of the structure's list, and are given only where an element's atoms differ by 0.05 e or more.", "A Bader charge is not an oxidation state: in a salt it's usually smaller, and in an alloy it also counts how the atoms share the space.", "Our own script averages the atoms' charges, and gives any maximum of the density on a bond between two like atoms of a non-metal or metalloid to those atoms.", "Electrons between the atoms, as in an electride, count as an atom's unless the density has a maximum there."], "values": {"mean_charges_e": {"Zn": -0.11, "Al": 0.75}, "charges_of_unlike_sites_e": {"Zn1": -0.26, "Zn2": 0.0, "Zn3": -0.12}, "mean_basin_volumes_Å3": {"Zn": 14.9, "Al": 12.6}}, "structure": {"cell": {"a": 3.877, "c": 15.534}, "sites": [["Zn", "2a", 0, 0, 0], ["Zn", "4e", 0, 0, 0.2503], ["Zn", "8g", 0, 0.5, 0.1267], ["Al", "2b", 0, 0, 0.5]], "relaxed_in": "r²SCAN", "starting_structure": "a calculated one from the Alexandria database"}, "ground_state": {"method": "r²SCAN", "program": "our DFT code", "energy_above_hull_meV_per_atom": 36, "magnetic_order": "none"}, "run_times": {"this_property": ["Our DFT code, r²SCAN single point with Bader charges (8 atoms, 800 k-points): 16 s on 4 vCPUs (Intel Xeon)."]}}